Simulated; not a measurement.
{"formula": "K2NaTiF6", "space_group": "Immm", "property": "orbital make-up of the electronic states", "method": {"name": "r²SCAN+U (U = 1.4 eV on Ti), with Löwdin's projections of the states", "program": "our DFT code", "known_error": "In our tests on eleven compounds of Cr to Ni, VASP's U, which acts on other orbitals than our DFT code's, gave the d states 1 to 9 points more of the valence edge, in one made the lowest empty state another band's, and moved the d states' centre up by up to 0.4 eV and the anion's p down by up to 0.6 in the five where those were compared, while another choice of orbitals often changes a share by 10 to 60% of itself."}, "notes": ["Our DFT code projects the states on free atoms' orbitals, made orthogonal by Löwdin's method, and our own script averages over energy, so counts and shares are approximate.", "A shell's centre is the mean energy of the middle 80% of its filled states, over all its element's atoms, and its marks are the means around their 10% and 90% points. Its count includes its share of the bonds, so a formally empty shell has one too.", "What a shell has below the lowest energy that is counted, as in the 2s bands of N, O and F, is left out, so its count can be short.", "Energies are from the valence-band top, and states are counted down to −12 eV, or −17 for K 3p. A shell may have gaps between its marks, so its centre is a mean and needn't be a level. Weight in a distant band can pull a mark far out, and the centre too.", "The U lowers the filled states of the shell that it acts on and raises the empty ones, so these figures depend on its size.", "The shares of the highest filled and the lowest empty state are means over any states that are degenerate with them. Those within 0.3 eV can differ, since a flatter band nearby can outweigh that state.", "The rest of the states lies in shells that aren't named, such as most elements' outer s, or in no orbital, as between the atoms. Most metals' empty p shells aren't projected on, so their neighbours' counts and shares take in part of that weight.", "The remaining notes are on the crystal's structure and ground state.", "In our tests on five chlorides and bromides, the gap in r²SCAN with a U was up to 1.5 eV too narrow. We have tested no fluoride, whose gap may be several eV too narrow.", "r²SCAN+U can choose the wrong magnetic order, or give one to a crystal that really has none.", "A U can give moments to a compound with one d electron that really has none, as it does the metal SrVO₃, and VO₂, whose ions really pair.", "With a U, an order of the d orbitals can distort a crystal far more than it really does."], "caution": "The crystal's structure or ground state is in some doubt; see the notes after the results.", "structure": {"cell": {"a": 5.831, "b": 5.955, "c": 8.418}, "sites": [["K", "4i", 0, 0, 0.25], ["Na", "2b", 0, 0.5, 0.5], ["Ti", "2d", 0.5, 0, 0.5], ["F", "4j", 0.5, 0, 0.2629], ["F", "8n", 0.2322, 0.2623, 0]], "relaxed_in": "r²SCAN+U (U = 1.4 eV on Ti)", "starting_structure": "a calculated one from the Materials Project"}, "values": {"filled_shells": {"K 3p": {"electrons_per_atom": 6.0, "centre_eV": -14.28, "lower_mark_eV": -14.3, "upper_mark_eV": -14.2}, "Ti 3d": {"electrons_per_atom": 2.0, "centre_eV": -3.86, "lower_mark_eV": -6.8, "upper_mark_eV": 0.0}, "F 2p": {"electrons_per_atom": 5.7, "centre_eV": -5.77, "lower_mark_eV": -6.8, "upper_mark_eV": -4.9}}, "shares_within_0.3_eV_of_the_valence_band_top_percent": {"Ti 3d": 83, "F 2p": 15, "the rest": 2}, "shares_within_0.3_eV_of_the_conduction_band_bottom_percent": {"Ti 3d": 88, "F 2p": 10, "the rest": 2}, "shares_of_the_highest_filled_state_percent": {"Ti 3d": 83, "F 2p": 16, "the rest": 1}, "shares_of_the_lowest_empty_state_percent": {"Ti 3d": 86, "F 2p": 10, "the rest": 4}, "other_spins_edge_below_the_valence_band_top_eV": 4.66, "other_spins_edge_above_the_conduction_band_bottom_eV": 0.62, "top_and_bottom_have_opposite_spins": false}, "ground_state": {"method": "r²SCAN+U", "program": "our DFT code", "energy_above_hull_meV_per_atom": 0, "magnetic_order": "ferromagnetic", "kind_of_order_is_decided_in_this_method": false}, "notes_on_the_results": {"notes": ["The highest energy at which K 3p holds most of the states is −14.19 eV, and the next band begins 6.85 eV above that.", "The remaining notes are on the crystal's structure and ground state.", "The crystal's relaxation began in space group Fm-3m with 10 atoms in the primitive cell, and didn't keep that symmetry.", "The magnetic order is undecided, since the lowest states are too close to rank with confidence.", "The gap depends on the order: in r²SCAN+U and on the same k-points, another state, with opposed spins and no net moment, has a gap that is 0.06 eV wider.", "The electrons with a U may settle in several states, and this is the lowest that a search found in this cell."]}, "run_times": {"this_property": ["Our DFT code, r²SCAN+U single point with density of states (10 atoms, 6×6×6 k-mesh, 12×12×12 k-mesh for the density of states, spin-polarised): 18 s on 16 vCPUs (AMD EPYC)."]}}